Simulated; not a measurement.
{"formula": "Ti3CrPd12", "space_group": "P4/mmm", "property": "altermagnetism and spin splitting", "method": {"name": "r²SCAN", "program": "dft", "known_error": "Its classing of a given order agreed with a second analysis for all 137 antiferromagnets in our tests, so it is as sure as the calculated order and structure."}, "notes": ["These values belong to the calculated collinear order, which may well not be the real one, and another order would have others.", "In the calculated order, spins are opposed in all of the Cr–Cr pairs at 3.89 Å and in none at 5.51 Å. The real crystal's pattern can be another.", "The remaining notes are on the crystal's structure and ground state.", "A non-collinear magnetic order, of which none was calculated, may be lower.", "r²SCAN can give a metal moments that are too large, or that the real one lacks, and can choose the wrong order."], "caution": "The crystal's structure or ground state is in some doubt; see the notes after the results.", "values": {"is_altermagnet": false, "largest_spin_moment_within_a_sphere_μB": 3.53}, "structure": {"cell": {"a": 3.894, "c": 15.613}, "sites": [["Ti", "1a", 0, 0, 0], ["Ti", "2g", 0, 0, 0.2535], ["Cr", "1b", 0, 0, 0.5], ["Pd", "1c", 0.5, 0.5, 0], ["Pd", "1d", 0.5, 0.5, 0.5], ["Pd", "2h", 0.5, 0.5, 0.2476], ["Pd", "4i", 0, 0.5, 0.1236], ["Pd", "4i", 0, 0.5, 0.3711]], "relaxed_in": "r²SCAN", "starting_structure": "a calculated one from the Alexandria database"}, "ground_state": {"method": "r²SCAN", "program": "dft", "energy_above_hull_meV_per_atom": 0, "magnetic_order": "antiferromagnetic", "kind_of_order_is_decided_in_this_method": false}, "notes_on_the_results": {"notes": ["It isn't an altermagnet, since a translation takes one spin's atoms to the other's, which makes the two spins' bands the same at every k-point. None of the orders that were searched is one.", "The remaining notes are on the crystal's structure and ground state.", "The magnetic order is undecided, since the lowest states are too close to rank with confidence."]}}